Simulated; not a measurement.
{"formula": "TbZnB5O10", "space_group": "P2_1/c", "property": "refractive index and optical absorption", "method": {"name": "r²SCAN by independent particles, moved to HSE06's gap, without excitons, local fields, phonons or spin–orbit coupling", "program": "our DFT code", "known_error": "We have no test with 4f electrons held in the core, and in our tests on 54 other crystals with direct gaps over 1.2 eV, it missed the refractive index measured below the gap by 3% on average."}, "notes": ["The 4f electrons of Tb are held in the core, so every transition from or to them is missing, and the real crystal can absorb light below these onsets.", "The onsets share the error of HSE06's gap. In our tests on 19 crystals other than halides to which it gave over 6 eV, HSE06 missed the measured gap, mostly an edge of absorption, by 0.65 eV on average, and was usually too narrow.", "The remaining notes are on the crystal's structure and ground state.", "Tb is calculated as trivalent, with its 4f electrons held in the core, so their moment and levels are left out. Its PAW file is pslibrary's, regenerated with an added f projector that was set by agreement with VASP.", "Tb's filled 4f level can really lie above the anions' bands, and narrow the gap greatly.", "The gap in r²SCAN is usually too narrow, unless a real 4f level lies inside it."], "values": {"refractive_index_at_long_wavelengths": 1.74, "electronic_permittivity": 3.01, "refractive_index_at_589_nm": 1.75, "refractive_index_at_589_nm_by_polarisation": {"at 11° from a": 1.73, "along b": 1.75, "at 52° from c": 1.76}, "birefringence_at_long_wavelengths": 0.031, "birefringence_at_589_nm": 0.033, "abbe_number": 79, "onset_of_direct_absorption_at_1_per_μm_eV": 7.76, "onset_above_band_gap_eV": 0.48, "onset_of_direct_absorption_at_10_per_μm_eV": 8.26, "direct_absorption_at_589_nm_per_μm": 0, "efficiency_of_an_ideal_solar_cell_0.5_μm_thick_by_direct_absorption_percent": 0.0}, "structure": {"cell": {"a": 8.549, "b": 7.595, "c": 12.277, "beta": 130.44}, "sites": [["Tb", "4e", 0.0553, 0.1825, 0.2392], ["Zn", "4e", 0.4804, 0.59, 0.8736], ["B", "4e", 0.0861, 0.6748, 0.6048], ["B", "4e", 0.1512, 0.6019, 0.9926], ["B", "4e", 0.2788, 0.0313, 0.0562], ["B", "4e", 0.3384, 0.5746, 0.2561], ["B", "4e", 0.4774, 0.1881, 0.9122], ["O", "4e", 0.0246, 0.731, 0.9789], ["O", "4e", 0.0951, 0.107, 0.9193], ["O", "4e", 0.1159, 0.5545, 0.8734], ["O", "4e", 0.1895, 0.7045, 0.2275], ["O", "4e", 0.2343, 0.5293, 0.6499], ["O", "4e", 0.3074, 0.5331, 0.1243], ["O", "4e", 0.3125, 0.0915, 0.8026], ["O", "4e", 0.3276, 0.6261, 0.5095], ["O", "4e", 0.4229, 0.1514, 0.4297], ["O", "4e", 0.4557, 0.1488, 0.1373]], "relaxed_in": "r²SCAN", "starting_structure": "a measured one from the Crystallography Open Database"}, "ground_state": {"method": "r²SCAN", "program": "our DFT code", "energy_above_hull_meV_per_atom": 3, "magnetic_order_without_4f_moments": "none"}, "notes_on_the_results": {"notes": ["Every transition is moved up by 1.31 eV, which makes the least direct gap 7.36 eV, as in HSE06. The band gap in HSE06 is 7.28 eV, and without phonons nothing is absorbed between the two.", "The transition across r²SCAN's least direct gap, at Γ, is forbidden or nearly so: its Kane energy 2|p|²/m is under 0.01 eV. The first transition at that point whose mean Kane energy is 1 eV or more lies 0.88 eV higher.", "Direct absorption that is under 1 per μm, but can still matter in a thick piece, begins at the least direct gap of 7.36 eV.", "Some polarisation reaches 1 per μm at 7.68 eV, and at 7.83 eV all of them do, a spread of 0.15 eV. The first polarisation lies along c and the last nearly perpendicular to the bc plane, 89° apart.", "Up to 14 eV, the mean ε₂, smoothed by 0.1 eV, has a peak of 3.7 at 11.0 eV."]}, "run_times": {"this_property": ["Our DFT code, HSE06 single point with band energies (68 atoms, 12 k-points, bands at 8 k-points): 2.0 h on 16 vCPUs (AMD EPYC).", "Our DFT code, r²SCAN single point with independent-particle optics (68 atoms, 36 k-points, 18-point k-mesh for the optics, 379 bands, k·p interpolation between the k-points): 65 s on 16 vCPUs (AMD EPYC).", "Our DFT code, r²SCAN single point with independent-particle optics (68 atoms, 36 k-points, 1 k-point for the optics, 134 empty bands): 36 s on 16 vCPUs (AMD EPYC).", "Together these used 33 vCPU-hours."]}}